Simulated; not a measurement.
{"formula": "NiCu4Au3", "space_group": "I4/mmm", "property": "Mössbauer parameters", "of": {"nucleus": "197Au"}, "method": {"name": "r²SCAN", "program": "dft", "known_error": "Those of linear gold(I) were 11 to 38% too small, and those of square-planar gold(III) up to 1.9 mm/s off, most of all where the measured one is near zero."}, "notes": ["Spin–orbit coupling is left out, which can move the gradients at and beside Au. In our tests it moved some heavy elements' by next to nothing, and Bi's in Bi₂Se₃ by over half.", "The line was fitted to shifts from −1.47 to +2.45 mm/s, so one outside that range may be further off."], "values": {"sites": {"Au1": {"isomer_shift_mm_per_s": null, "quadrupole_splitting_mm_per_s": 0.89, "Vzz_1e21_V_per_m2": 8.42, "asymmetry": 0, "Vzz_axis": "along c"}, "Au2": {"isomer_shift_mm_per_s": null, "quadrupole_splitting_mm_per_s": 0.93, "Vzz_1e21_V_per_m2": 8.73, "asymmetry": 0, "Vzz_axis": "along c"}}}, "structure": {"cell": {"a": 3.888, "c": 14.442}, "sites": [["Ni", "2a", 0, 0, 0], ["Cu", "8g", 0, 0.5, 0.1188], ["Au", "2b", 0, 0, 0.5], ["Au", "4e", 0, 0, 0.2484]], "relaxed_in": "r²SCAN", "starting_structure": "a calculated one from the Alexandria database"}, "ground_state": {"method": "r²SCAN", "program": "dft", "energy_above_hull_meV_per_atom": 39, "magnetic_order": "none"}, "notes_on_the_results": {"notes": ["The parameters are for atoms at rest. Velocities are for the γ ray of 77.3 keV. The splitting has the sign of eQVzz, for the ground level's tabulated quadrupole moment Q of +547 mb (Stone, IAEA, INDC(NDS)-0833, 2021). A site's number counts its element's sites in the structure's order.", "At Au1 the isomer shift comes out as +2.75 mm/s.", "At Au2 the isomer shift comes out as +1.43 mm/s.", "By Löwdin's projections in the DFT code, Au1's d orbitals hold 9.72 electrons, and dxy + dx²−y² − (dxz + dyz)/2 − dz² is −0.01, with z along the axis of Vzz; Au2's d orbitals hold 9.74 electrons, and dxy + dx²−y² − (dxz + dyz)/2 − dz² is −0.02, with z along the axis of Vzz. These counts move charge from anions to cations, so they compare only between sites with like neighbours, and to about 0.03 electron. A positive imbalance makes Vzz more positive, but uneven p orbitals, which aren't counted, often outweigh it.", "The isomer shift is against a source in Pt, from the density at the nucleus by a straight line that is fitted to the measured shifts of 12 sites. It misses those by nearly a fifth of their range, so the shift isn't given as a value."]}, "run_times": {"this_property": ["r²SCAN single point with electric field gradients (8 atoms, 3,888 k-points): 60 s on 4 vCPUs (Intel Xeon).", "r²SCAN single point with electric field gradients on a coarser k-mesh as a check (8 atoms, 1,728 k-points): 27 s on 4 vCPUs (Intel Xeon).", "r²SCAN single point (8 atoms, 800 k-points): 28 s on 4 vCPUs (AMD EPYC).", "Together these used 7.7 vCPU-minutes."]}}